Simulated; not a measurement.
{"material": "amorphous P₁₀As₅Te₅₀S₃₅", "nominal_atomic_percent": {"As": 5.0, "P": 10.0, "S": 35.0, "Te": 50.0}, "how_its_cells_were_made": "A learned potential (a NEP) cooled 6 melts of about 100 atoms (starting temperature 1200 K) at 0.7 K/ps, under 0.3 GPa, and another, PET-MAD, annealed them. VASP, in r²SCAN+rVV10 without spin, then relaxed each glass's atoms and volume at 0 K. The melts were cooled under a load, which was chosen to bring six trial glasses near their measured densities. So fast a quench leaves more disorder than a real glass has, and the composition may really crystallise or unmix.", "cell": "Number 1 of 6. One cell's values scatter about the glass's.", "atoms_in_the_cell": {"As": 5, "P": 9, "S": 34, "Te": 49}, "structure": {"method": "A learned potential's quench, last relaxed in r²SCAN+rVV10 by our DFT code.", "cubic_cell_side_angstrom": 14.454, "positions_angstrom": {"As": [[6.06, 10.98, 4.87], [10.13, 1.18, 5.98], [7.44, 8.58, 11.53], [13.08, 4.6, 9.51], [3.1, 3.05, 10.56]], "P": [[5.79, 10.57, 7.94], [4.95, 0.07, 3.64], [10.69, 5.31, 7.43], [3.89, 6.25, 11.93], [5.63, 5.41, 10.8], [6.05, 11.84, 1.81], [6.09, 7.93, 2.15], [3.7, 7.56, 0.37], [11.75, 13.04, 6.05]], "S": [[5.69, 3.59, 11.63], [14.2, 6.51, 8.87], [12.37, 0.6, 6.14], [0.89, 2.69, 9.73], [6.72, 13.56, 2.96], [9.97, 14.04, 8.82], [13.36, 5.16, 11.7], [12.25, 12.09, 7.7], [5.21, 1.86, 2.52], [4.18, 6.99, 2.41], [4.51, 11.46, 6.48], [4.57, 10.99, 3.04], [8.94, 8.3, 13.26], [9.86, 2.04, 3.91], [5.24, 5.68, 8.91], [7.58, 6.45, 1.92], [11.85, 6.64, 6.33], [6.12, 8.71, 5.24], [5.56, 8.58, 0.19], [8.86, 8.62, 9.77], [2.3, 2.32, 12.58], [5.12, 10.6, 9.76], [3.63, 8.21, 11.91], [7.35, 6.28, 11.63], [4.15, 5.59, 13.95], [2.31, 5.24, 11.09], [11.41, 3.65, 6.63], [5.32, 12.31, 0.03], [7.56, 11.45, 7.49], [7.74, 10.77, 1.92], [10.94, 5.54, 9.48], [9.82, 13.29, 5.39], [8.67, 5.76, 7.39], [5.8, 8.55, 7.29]], "Te": [[11.41, 10.99, 11.73], [8.38, 5.94, 4.97], [9.25, 10.99, 9.64], [3.49, 3.32, 3.42], [0.93, 2.94, 7.37], [3.49, 14.19, 9.33], [0.04, 9.71, 14.28], [7.93, 0.89, 8.77], [11.44, 1.11, 10.29], [10.68, 8.69, 3.22], [9.45, 3.31, 1.03], [9.7, 9.65, 5.58], [4.52, 1.92, 7.2], [11.83, 0.63, 0.55], [1.47, 5.74, 7.32], [13.72, 14.19, 10.87], [1.73, 0.27, 3.54], [7.77, 3.27, 4.63], [11.34, 4.94, 2.57], [2.57, 12.83, 11.9], [0.64, 3.03, 0.96], [12.47, 6.5, 0.65], [6.27, 0.32, 5.83], [6.93, 4.6, 0.41], [3.62, 0.5, 13.42], [0.71, 5.59, 4.35], [0.36, 8.47, 11.8], [11.77, 11.03, 2.2], [0.79, 12.36, 2.33], [12.06, 8.31, 11.57], [2.41, 11.17, 0.05], [0.66, 5.79, 1.27], [12.43, 3.13, 12.63], [6.48, 13.97, 10.65], [9.67, 13.44, 1.12], [13.79, 13.71, 13.71], [9.88, 4.23, 12.94], [4.84, 4.3, 5.62], [0.01, 8.27, 4.33], [2.2, 8.97, 8.1], [14.08, 2.04, 3.34], [11.73, 8.87, 7.28], [13.23, 11.63, 4.51], [9.44, 10.61, 13.84], [2.17, 9.53, 5.42], [1.31, 13.24, 7.81], [0.75, 11.03, 9.41], [8.18, 1.19, 12.12], [7.56, 0.72, 0.22]]}}, "density": {"method": "The volume that VASP's r²SCAN+rVV10 gave after the learned potential's quench.", "known_error": "It was about 4% under the measured density in 32 chalcogenide glasses and films.", "g_per_cm3": 4.4}, "thermal_conductivity": {"method": "Calculated by the harmonic theory of Allen and Feldman, in r²SCAN+rVV10 without spin, by our plane-wave PAW DFT code. That relaxed the cell's atoms again at its volume, to 0.003 eV/Å, and found its force constants by perturbation theory, at 300 eV and Γ. They were interpolated to 4×4×4 wavevectors, with the long-ranged forces of the Born charges. A mode's diffusivity sums its couplings to the others by the heat flux, and we gave that sum's delta function a Gaussian's standard deviation of 0.41 meV, which is four spacings of the lower half of the modes. The modes have Bose–Einstein statistics, and the structure is frozen at every temperature. Anharmonicity, the long free paths of sound waves, any electrons' heat and a film's interfaces are left out.", "known_error": "It usually reads low, and it failed its check on changes. For about 35 chalcogenide glasses and films at room temperature, it gave a median of about 0.75 of the measured value, and 0.6 to 1.15 for eight in ten. Most bulk selenides read about 0.7, as did Ge₂Sb₂Te₅, the best-measured film, while one laboratory's films and two Te-rich glasses mostly read high. It followed the changes among bulk Ge–Ga–Se glasses, but among like tellurides it did worse than assuming none. Other temperatures are unchecked, and many such glasses soften or crystallise below 600 K.", "at_300_k_w_per_m_k": 0.137, "along_x_y_and_z_at_300_k_w_per_m_k": [0.125, 0.143, 0.144], "by_temperature_w_per_m_k": {"100 K": 0.128, "150 K": 0.133, "200 K": 0.136, "250 K": 0.137, "300 K": 0.137, "400 K": 0.138, "500 K": 0.139, "600 K": 0.139}}, "dielectric_response": {"method": "Perturbation theory in r²SCAN+rVV10 by our DFT code, on one shifted k-point, with the ions' part from the harmonic modes at Γ. One soft mode can dominate that part in a cell.", "known_error": "These weren't checked against measurements, and defect levels in a quenched cell's gap can inflate them. In 99 chalcogenide cells the electronic constant was a median 6% above that of a method in VASP, and the static one 9%. In this cell, the program warned that the k-points may be too few for this response.", "electronic_dielectric_constant": 12.2, "static_dielectric_constant": 26.5, "mean_born_charges_e": {"As": 2.94, "P": 2.47, "S": -1.65, "Te": 0.39}}, "run_times": ["r²SCAN+rVV10 relaxation, perturbation theory with a field and Allen–Feldman sums in our DFT code (97 atoms): 655 s on 16 vCPUs (AMD EPYC)."]}